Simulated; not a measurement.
{"formula": "Zn2In2F7", "space_group": "C2/m", "property": "orbital make-up of the electronic states", "method": {"name": "r²SCAN, with Löwdin's projections of the states", "program": "our DFT code", "known_error": "In our tests on 61 crystals, our DFT code and VASP agreed within 0.05 eV on a centre and 1 point on a share nine times in ten, but another choice of orbitals often changes a share by 10 to 60% of itself, and typically moves a centre by 0.1 eV, or by 0.3 for an early metal's d and 0.7 for a metal's p."}, "notes": ["Our DFT code projects the states on free atoms' orbitals, made orthogonal by Löwdin's method, and our own script averages over energy, so counts and shares are approximate.", "A shell's centre is the mean energy of the middle 80% of its filled states, over all its element's atoms, and its marks are the means around their 10% and 90% points. Its count includes its share of the bonds, so a formally empty shell has one too.", "What a shell has below the lowest energy that is counted, as in the 2s bands of N, O and F, is left out, so its count can be short.", "In our tests against measurement (in arXiv:1505.05245 and arXiv:2007.11150), r²SCAN put the d states of Zn and Cd 1.6 to 3.2 eV too high.", "Energies are from the Fermi level, and states are counted down to −12 eV, or −17 for Zn 3d and In 5s. A shell may have gaps between its marks, so its centre is a mean and needn't be a level. Weight in a distant band can pull a mark far out, and the centre too.", "Densities of states are of both spins, and are converged to about 5%, except beside narrow peaks and in dips. Those at the Fermi level are averaged over about 0.1 eV, so beside a steep edge they take in its tail.", "The rest of the states lies in shells that aren't named, such as most elements' outer s, or in no orbital, as between the atoms. Most metals' empty p shells aren't projected on, so their neighbours' counts and shares take in part of that weight.", "These states are calculated without spin–orbit coupling, which would split In 5p."], "caution": "The crystal's structure or ground state is in some doubt; see the notes after the results.", "values": {"filled_shells": {"Zn 3d": {"electrons_per_atom": 10.0, "centre_eV": -7.21, "lower_mark_eV": -8.6, "upper_mark_eV": -5.2}, "In 5s": {"electrons_per_atom": 1.2, "centre_eV": -4.21, "lower_mark_eV": -9.0, "upper_mark_eV": -0.2}, "In 5p": {"electrons_per_atom": 0.7, "centre_eV": -5.8, "lower_mark_eV": -8.5, "upper_mark_eV": -2.7}, "F 2p": {"electrons_per_atom": 5.7, "centre_eV": -6.67, "lower_mark_eV": -8.7, "upper_mark_eV": -5.0}}, "states_at_the_fermi_level_per_eV_per_atom": 0.16, "mean_states_per_eV_per_atom_in_ranges_from_the_fermi_level": {"−1.5 to 0 eV": 0.061, "−0.3 to 0 eV": 0.2, "0 to 0.3 eV": 0.17, "0 to 1.5 eV": 0.069}, "shares_at_the_fermi_level_percent": {"In 5s": 70, "F 2p": 18, "In 5p": 5, "the rest": 6}, "states_at_the_fermi_level_per_eV_per_atom_of_its_element": {"Zn 3d": 0.002, "In 5s": 0.63, "In 5p": 0.045, "F 2p": 0.047}}, "structure": {"cell": {"a": 8.366, "b": 6.59, "c": 5.37, "beta": 92.4}, "sites": [["Zn", "4i", 0.2408, 0, 0.5286], ["In", "4g", 0, 0.2255, 0], ["F", "2c", 0, 0, 0.5], ["F", "4i", 0.4331, 0, 0.7653], ["F", "8j", 0.217, 0.284, 0.7287]], "relaxed_in": "r²SCAN", "starting_structure": "a calculated one from the Alexandria database"}, "ground_state": {"method": "r²SCAN", "program": "our DFT code", "energy_above_hull_meV_per_atom": 102, "magnetic_order": "none"}, "notes_on_the_results": {"notes": ["Within 1.5 eV of the Fermi level the density of states, per eV and atom and averaged over about 0.1 eV, is highest (0.21) at −0.20 eV. It stays above half of that from −0.47 to +0.42 eV. Unaveraged, it is under 0.002, as in a gap or a very light band, from about −2.63 to −0.63 eV.", "The remaining notes are on the crystal's structure and ground state.", "In our runs, under 1% of the halogen-rich crystals that began from a measured structure were metals without moments. So the real crystal may distort, split its valences or take moments, and have a gap, though HSE06 seldom opened one in such a metal's own structure."]}, "run_times": {"this_property": ["Our DFT code, r²SCAN single point with density of states (11 atoms, 7×7×7 k-mesh, 2,028-point k-mesh for the density of states): 32 s on 16 vCPUs (AMD EPYC)."]}}